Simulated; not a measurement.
{"formula": "C9H9N3O6RbS2V", "space_group": "P-1", "property": "spin–orbit splittings at the band edges", "method": {"name": "r²SCAN with spin–orbit coupling", "program": "dft", "known_error": "In our tests on 11 semiconductors with no atom heavier than tellurium, r²SCAN's split-off energies were typically 5% under the measured ones (in Carrier and Wei, arXiv:cond-mat/0403409), while its gaps are usually too narrow, and its spin splittings have had only one test against measurement (Sakano et al., arXiv:1205.3005)."}, "notes": ["The bands, and so the gap, were made self-consistent with spin–orbit coupling, with no atom moved.", "The crystal has an inversion, which with time reversal keeps every level twofold, so no band's spins are split.", "Coordinates of k are in the reciprocal axes of the conventional cell.", "The remaining notes are on the crystal's structure and ground state.", "The gap in r²SCAN+rVV10 is typically 20 to 30% too narrow, by our tests."], "values": {"r²SCAN_gap_without_the_coupling_eV": 1.96, "r²SCAN_gap_with_the_coupling_eV": 1.96, "valence_top_at": "zone-boundary point k = (0.5, 0, −0.5)", "conduction_bottom_at": "zone-boundary point k = (0.5, 0, 0)", "valence_spin_splitting_meV": 0, "valence_spin_splitting_coefficient_α_eV_Å": 0, "conduction_spin_splitting_meV": 0, "conduction_spin_splitting_coefficient_α_eV_Å": 0}, "structure": {"cell": {"a": 7.368, "b": 8.261, "c": 12.437, "alpha": 92.29, "beta": 91.66, "gamma": 107.65}, "sites": [["Rb", "2i", 0.1938, 0.3628, 0.4384], ["V", "2i", 0.3285, 0.1685, 0.2093], ["C", "2i", 0.0984, 0.7848, 0.237], ["C", "2i", 0.1386, 0.537, 0.8179], ["C", "2i", 0.1954, 0.9499, 0.9931], ["C", "2i", 0.2816, 0.0808, 0.8222], ["C", "2i", 0.3074, 0.0878, 0.9343], ["C", "2i", 0.3944, 0.211, 0.7643], ["C", "2i", 0.4361, 0.644, 0.0756], ["C", "2i", 0.4502, 0.2279, 0.9865], ["C", "2i", 0.4643, 0.6511, 0.1854], ["O", "2i", 0.1539, 0.2489, 0.2049], ["O", "2i", 0.217, 0.6985, 0.5538], ["O", "2i", 0.2392, 0.0892, 0.604], ["O", "2i", 0.4716, 0.3235, 0.5998], ["O", "2i", 0.4816, 0.2728, 0.3062], ["O", "2i", 0.4816, 0.2394, 0.0905], ["N", "2i", 0.0874, 0.7936, 0.1332], ["N", "2i", 0.1995, 0.9454, 0.0977], ["N", "2i", 0.3666, 0.2066, 0.6493], ["H", "2i", 0.0312, 0.5474, 0.8736], ["H", "2i", 0.1009, 0.8401, 0.947], ["H", "2i", 0.173, 0.9754, 0.7811], ["H", "2i", 0.2095, 0.6595, 0.7855], ["H", "2i", 0.2443, 0.4882, 0.8562], ["H", "2i", 0.2553, 0.7928, 0.5072], ["H", "2i", 0.3285, 0.7148, 0.6033], ["H", "2i", 0.3262, 0.5396, 0.0351], ["H", "2i", 0.379, 0.5514, 0.2327], ["S", "2i", 0.0267, 0.4, 0.7036], ["S", "2i", 0.2379, 0.9427, 0.3264]], "relaxed_in": "r²SCAN+rVV10", "starting_structure": "a measured one from the Crystallography Open Database"}, "ground_state": {"method": "r²SCAN+rVV10", "program": "dft", "energy_above_hull_meV_per_atom": 316, "magnetic_order": "none"}, "notes_on_the_results": {"notes": ["Without the coupling, neither edge is a threefold level that lies clear of the other bands, so no split-off energy is given."]}, "run_times": {"this_property": ["r²SCAN single point, 2 runs (62 atoms): 14 s (18 k-points) and 26 s (60 k-points) on 16 vCPUs (AMD EPYC).", "r²SCAN single point with band energies, 3 runs (62 atoms, 18 k-points): from 16 s (bands at 15 k-points) to 31 s (bands at 66 k-points) on 16 vCPUs (AMD EPYC), summing to 74 s.", "r²SCAN+SOC single point with band energies (62 atoms, 18 k-points, with a search for the band edges over many further k-points): 40 s on 16 vCPUs (AMD EPYC).", "Together these used 41 vCPU-minutes."]}}